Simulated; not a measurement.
{"material": "WSSe (S–W–Se from the bottom) on WSSe (Se–W–S from the bottom), parallel, with added electrons or holes", "series": ["WSSe (S–W–Se from the bottom) on WSSe (Se–W–S from the bottom), parallel: the density of added electrons changes"], "method": "Plane-wave PAW DFT in VASP, for free-standing layers, in r²SCAN+rVV10, rev-vdW-DF2, rev-vdW-DF2 with spin–orbit coupling and LDA at 380 eV and 27×27 k-points. Each method's structures were relaxed with no field or carriers, and their atoms are held, so only the electrons respond. Electrons are added, or for a negative density taken away, with Fermi–Dirac fillings at 300 K and a truncated Coulomb interaction. So their field is the same on both sides, as between two distant, equal gates. A point is null where that field would pull the electrons out into the vacuum. Energies are the electrons' free energies. There is no magnetism, and spin–orbit coupling only where it's named, though it can decide which valleys the carriers fill. VASP's BRMIX warning comes at the first mixing, since the runs start from neutral atoms. With added electrons, the band edge is also sought between the k-points, every 0.02 Å⁻¹ along the lines of symmetry. Each layer's type of structure is assumed, and it may never have been made in that form. The FFT grids are set by hand, so that compared runs share them, and VASP warns wherever one is under its accurate size.", "definitions": "A stacking's letters are its planes' sites from the bottom, with capitals for the anions and a space between layers. Two layers are parallel if the sites run the same way from the first plane of each to its second. In the eclipsed stacking the facing anions lie over each other, and the hollow ones are a third and two thirds of the cell's long diagonal from it. The bridge lies midway between the hollows. The second hollow is the first's mirror image, with the opposite steps. The potential's step is the electrostatic potential in the vacuum above less that below, and so is positive where the dipole points up. With carriers, each side's sloping potential is carried on to the plane midway between the outermost atoms. Each list runs over the stated points.", "known_errors": ["Against measurements, r²SCAN+rVV10's mean absolute error, as a share of their mean, is 38% for the steps of MoS₂'s and WSe₂'s bilayers with up to 5×10¹² carriers/cm² (Deb et al., arXiv:2206.12215; 9 values, mostly too high; 82% in changes between like cases, with 8 of 13 the right way; mark missed). The marks are our own, and were set beforehand. In rev-vdW-DF2 with spin–orbit coupling the error is 52%, with 13 of those changes the right way. Those devices had one gate, where this calculation has two, and their authors warn that the probe underestimates the step under a gate.", "With the atoms held, the lattice's own response is missing."], "added_electrons_1e13_per_cm2": [-3, -1, -0.3, 0, 0.3, 1, 3], "first hollow (AbA BcB)": {"potential's_step_mV": {"r²SCAN+rVV10": [-48.5, -57.9, -61.7, -63.5, -48.8, -32.6, -15.9], "LDA": [-83.2, -91.3, -94.3, -95.6, -88.1, -73.0, -43.3]}, "carriers'_share_on_each_layer_from_the_bottom": {"r²SCAN+rVV10": [[0.47, 0.53], [0.47, 0.53], [0.47, 0.53], null, [0.74, 0.26], [0.65, 0.35], [0.57, 0.43]], "LDA": [[0.47, 0.53], [0.47, 0.53], [0.47, 0.53], null, [0.64, 0.36], [0.63, 0.37], [0.6, 0.4]]}, "Fermi_level_over_the_carriers'_band_edge_meV": {"r²SCAN+rVV10": [-90.0, -20.0, 23.0, null, -41.0, -14.0, 6.0], "LDA": [-99.0, -23.0, 20.0, null, -65.0, -32.0, 4.0]}}, "energies_meV_per_cell": {"the bridge over the first hollow (AbA BcB)": {"r²SCAN+rVV10": [16.17, 15.63, 15.37, 15.25, 15.27, 15.29, 15.17], "LDA": [21.16, 20.0, 19.48, 19.25, 19.27, 19.3, 19.19]}}, "r²SCAN+rVV10_structure_of_the_first_hollow": {"cell_A": [[2.803, -1.6183, 0.0], [2.803, 1.6183, 0.0], [0.0, 0.0, 24.0]], "fractional_positions": {"Se": "0.0000 0.0000 0.3008; 0.3333 0.3333 0.6992", "W": "0.3333 0.3333 0.3716; 0.6667 0.6667 0.6284", "S": "0.0000 0.0000 0.4355; 0.3333 0.3333 0.5646"}}, "run_times": ["r²SCAN+rVV10 relaxation in VASP, 3 runs (3 to 6 atoms): 95 to 255 s each on 8 vCPUs (AMD EPYC, Intel Xeon).", "r²SCAN+rVV10 relaxation in VASP (6 atoms): 240 s on 16 vCPUs (AMD EPYC).", "r²SCAN+rVV10 single point with carriers in VASP, 11 runs (6 atoms): 98 to 545 s each on 32 vCPUs (AMD EPYC, Intel Xeon).", "r²SCAN+rVV10 single point and bands with carriers in VASP, 3 runs (6 atoms): 112 to 238 s each on 32 vCPUs (AMD EPYC, Intel Xeon).", "rev-vdW-DF2 relaxation in VASP, 3 runs (3 to 6 atoms): 101 to 219 s each on 8 vCPUs (AMD EPYC).", "rev-vdW-DF2 single point with carriers in VASP, 4 runs (6 atoms): 58 to 98 s each on 16 vCPUs (AMD EPYC, Intel Xeon).", "rev-vdW-DF2 single point and bands with carriers in VASP, 3 runs (6 atoms): 116 to 171 s each on 16 vCPUs (AMD EPYC).", "rev-vdW-DF2 single point with carriers in VASP, 7 runs (6 atoms): 62 to 205 s each on 32 vCPUs (AMD EPYC, Intel Xeon).", "rev-vdW-DF2 single point with carriers and spin–orbit coupling in VASP, 11 runs (6 atoms): 224 to 1,320 s each on 32 vCPUs (AMD EPYC, Intel Xeon).", "rev-vdW-DF2 single point and bands with carriers and spin–orbit coupling in VASP, 3 runs (6 atoms): 355 to 480 s each on 32 vCPUs (AMD EPYC, Intel Xeon).", "LDA relaxation in VASP, 3 runs (3 to 6 atoms): 36 to 175 s each on 8 vCPUs (AMD EPYC, Intel Xeon).", "LDA single point with carriers in VASP, 4 runs (6 atoms): 70 to 125 s each on 16 vCPUs (AMD EPYC).", "LDA single point and bands with carriers in VASP, 3 runs (6 atoms): 95 to 114 s each on 16 vCPUs (AMD EPYC, Intel Xeon).", "LDA single point with carriers in VASP, 7 runs (6 atoms): 75 to 137 s each on 32 vCPUs (AMD EPYC, Intel Xeon)."]}